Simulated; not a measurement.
{"formula": "KTi5Se8", "space_group": "C2/m", "property": "surface energy and work function", "of": {"face": "(4 0 -1)", "terminations": ["Se, with Ti at 0.57 Å beneath it as cut", "Se, with Se at 0.24 Å and Ti at 1.03 Å beneath it as cut"]}, "method": {"name": "r²SCAN on a slab", "program": "dft", "known_error": "In our r²SCAN tests on four faces of Fe and Ni, work functions were 0.25 to 1.0 eV too low, and Fe's mean surface energy matched measurement; other magnets' are untested."}, "notes": ["The slab was started in the crystal's magnetic order, and no other was tried at the face.", "The surface stress is rough: in our test on one face of a metal, it went from 0.8 to 1.9 N/m with the mesh and the thickness.", "The moments are sizes, for each element's outermost atoms, however deep those lie. Each is within a sphere whose radius is about 0.4 of its atom's shortest bond, so a change in that bond at the face changes the value by that alone.", "The cut parts a slightly buckled plane of atoms, and a face that ends in the whole plane can have very different values.", "The cut breaks 7.4 K–Se (3.57 to 3.63 Å) and 7.4 Ti–Se (2.51 to 2.71 Å) bonds per nm², for the two new faces together.", "The slab's two sides differ, so its energy and stress are their means, and any pair of numbers is in the order of the terminations.", "The slab is bare and stoichiometric. A learned potential (PET-OMat) chose its cut and starting positions, from which r²SCAN relaxed it, with its middle held. A reconstruction may have been missed, and no other thickness was tried.", "The remaining notes are on the crystal's structure and ground state.", "Without a U, r²SCAN can turn an insulating sulfide or selenide with moments into a metal, as r²SCAN did GaV₄S₈ in our tests, though most such metals had no gap in HSE06 either.", "r²SCAN can give a metal moments that are too large, or that the real one lacks, and can choose the wrong order."], "caution": "The crystal's structure or ground state is in some doubt; see the notes after the results.", "values": {"mean_surface_energy_J_per_m2": 0.41, "work_function_eV": [4.84, 4.35], "mean_tensile_surface_stress_averaged_over_directions_N_per_m": 0.6, "outer_atoms_move_out_from_slab_middle_A": [{"Se": 0.14}, {"Se": -0.08}], "moment_within_spheres_of_topmost_atoms_μB": [{"Ti": 0.24}, {"Ti": 0.34}], "their_moment_within_spheres_in_the_crystal_μB": [{"Ti": 0.67}, {"Ti": 0.57}]}, "structure": {"cell": {"a": 18.976, "b": 3.656, "c": 9.149, "beta": 104.54}, "sites": [["K", "2a", 0, 0, 0], ["Ti", "2d", 0, 0.5, 0.5], ["Ti", "4i", 0.1545, 0, 0.491], ["Ti", "4i", 0.2088, 0, 0.8522], ["Se", "4i", 0.0737, 0, 0.6704], ["Se", "4i", 0.26, 0, 0.339], ["Se", "4i", 0.3388, 0, 0.0036], ["Se", "4i", 0.4135, 0, 0.6815]], "relaxed_in": "r²SCAN", "starting_structure": "a calculated one from the Materials Project", "slab": {"atoms": 84, "thickness_A": 13.7, "surface_cell": {"a": 3.66, "b": 36.75, "gamma": 90.0}}}, "ground_state": {"method": "r²SCAN", "program": "dft", "energy_above_hull_meV_per_atom": 0, "magnetic_order": "antiferromagnetic", "kind_of_order_is_decided_in_this_method": false}, "notes_on_the_results": {"notes": ["Another cut of this face gives 0.48 J/m², as the mean of its two sides.", "The remaining notes are on the crystal's structure and ground state.", "The magnetic order is undecided, since the lowest states are too close to rank with confidence."]}, "run_times": {"this_property": ["The learned potential PET-OMat, first guess at the structure, which DFT may not use (28 atoms): 10 s on 4 vCPUs (AMD EPYC).", "The learned potential PET-OMat, screening and relaxations of candidate slabs, 3 runs (at most 96 atoms): from 55 s (1 face) to 3.6 min (10 faces) on 16 vCPUs (AMD EPYC), summing to 6.7 min.", "r²SCAN relaxation in a fixed cell, 4 runs (spin-polarised, cell with vacuum): from 3.9 min (56 atoms, 20 k-points, 6 steps) to 24 min (84 atoms, 10 k-points, 8 steps) on 16 vCPUs, summing to 46 min.", "r²SCAN single point, 7 runs (spin-polarised): from 2.2 min (56 atoms, 45 k-points, cell with vacuum) to 19 min (84 atoms, 30 k-points, cell with vacuum) on 16 vCPUs, summing to 60 min.", "Together these used 30 vCPU-hours.", "These runs were for 4 cuts of its faces together."]}}